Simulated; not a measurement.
{"material": "Yb on CdSe(0001)", "family": "semiconductors under one contact", "design": {"semiconductor": "CdSe", "face": "(0001)", "contact": "Yb"}, "name": "Yb on CdSe(0001)", "semiconductor": "CdSe", "semiconductor_face": "(0001)", "contact": "Yb", "contact_structure": "fcc", "contact_space_group": "Fm-3m", "spin": "none, so any magnetic order is left out", "terminating_element": null, "segregated_element": null, "method": "Periodic cells of alternating semiconductor and contact, each with two interfaces and its own orientation of the contact, which takes the strain. The learned potential PET-MAD chose each cell's endings and arrangement. The DFT code then relaxed all but the semiconductor's middle in r²SCAN (PAW, 480 eV). A barrier joins r²SCAN's Fermi level to the bulk's HSE06 band edges through the electrostatic potential in that middle, with spin–orbit coupling in the valence edge. It is the named face's, and the interface energy is the mean of that face's and the opposite one's. The interface energy is against the bulk semiconductor and the strained contact, whose strain energy is the learned potential's, at the chemical potentials given, which are in the middle of any range that is left free, and against the pure element for any added atoms. That with no reservoir has each cell at the potentials that favour it least, of those that the two crystals allow. A relaxation has settled once its forces are under 0.12 eV/Å and the next step promises under 0.03 eV, or once they are under 0.35 eV/Å and two steps have gained under 0.03 eV.", "check_against_measurements": {"summary": "The calculated electron barriers were compared with 84 published values, for cleanly laid metals and a few silicides on 16 semiconductors, and their difference between two semiconductors under one contact was 0.42 eV off (root mean square), or 0.38 eV without two partly finished cases. Diamond, SiC, GaN and ZnO were then set aside, as their barriers had been 0.6 to 1.2 eV off in separate checks of changing the contact, and on the other eleven it was 0.30 eV off, against 0.58 eV for predicting none, with barriers that were 0.16 eV too low on average, and nearly 0.4 eV on ZnS, ZnTe and CdTe. The difference between two contacts on one III–V crystal was worse than predicting none, and so was that between two nitrides or other such compounds on Si or Ge. On Ge, counting a later comparison, six of the seven contacts that were calculated under 0.35 eV measure 0.49 to 0.60. The ordered alloys, InAs, GaSb, AlSb, AlP, BP, BAs, BeTe, CdSe, the polar faces of CdS, compound contacts on any of these but Si and Ge, hole barriers, interface energies and the effect of changing the face are unchecked.", "properties": {"electron barrier": {"bar": "missed, with an error in a change of 0.42 eV, against a bar of 0.40 and 1.50 for predicting no change, once two partly finished cases are counted", "least_change_taken_as_resolved": "0.45 eV"}}, "failed": {"a barrier's change between two contacts on one III–V crystal": "an error in a change of 0.22 eV, against a bar of 0.40 and 0.17 for predicting no change", "a barrier's change between two nitrides or other such compounds on Si or Ge": "an error in a change of 0.36 eV, against a bar of 0.40 and 0.26 for predicting no change"}}, "electron_barrier_eV": -0.29, "hole_barrier_eV": 1.7, "hse06_band_gap_eV": 1.41, "values_are": "means over the cells", "cells_without_a_result": 0, "barrier_standard_error_eV": 0.14, "barrier_standard_error_is": "from the 0.14 eV by which such a contact's cells usually scatter", "chemical_potentials_against_the_elements_eV": {"Cd": -0.76, "Se": -0.76, "Yb": 0.0}, "cells": [{"contact_face": "(100)", "contact_strains_percent": [2.4, -1.5], "area_angstrom2": 81.8, "formula": "Cd35Se43Yb35", "electron_barrier_eV": -0.29, "hole_barrier_eV": 1.7, "rough_electron_barrier_at_the_opposite_face_eV": -0.69, "depth_of_the_deepest_atom_whose_bonding_differs_from_the_bulks_angstrom": 4.2, "k_mesh": [4, 4, 1], "largest_force_eV_per_angstrom": 0.113, "relaxation_settled": false, "thickest_mixed_layer_angstrom": 5.1, "contact_atoms": 35, "contact_atoms_over_3.6_angstrom_from_the_semiconductors": 12, "structure_from_the_learned_potential": {"lattice_angstrom": [[0.0, 7.528, 0.0], [-10.865, -3.764, 0.0], [0.682, 1.533, 43.769]], "species": ["Yb", "Yb", "Yb", "Yb", "Yb", "Se", "Se", "Se", "Se", "Se", "Yb", "Yb", "Yb", "Yb", "Yb", "Se", "Se", "Cd", "Cd", "Cd", "Cd", "Cd", "Yb", "Yb", "Se", "Se", "Se", "Se", "Se", "Cd", "Cd", "Cd", "Cd", "Cd", "Se", "Se", "Se", "Se", "Se", "Cd", "Cd", "Cd", "Cd", "Cd", "Se", "Se", "Se", "Se", "Se", "Cd", "Cd", "Cd", "Cd", "Cd", "Se", "Se", "Se", "Se", "Se", "Cd", "Cd", "Cd", "Cd", "Cd", "Se", "Se", "Se", "Se", "Se", "Cd", "Cd", "Cd", "Cd", "Cd", "Se", "Se", "Se", "Se", "Se", "Cd", "Cd", "Cd", "Cd", "Cd", "Yb", "Yb", "Yb", "Se", "Se", "Yb", "Yb", "Se", "Se", "Se", "Se", "Yb", "Yb", "Yb", "Yb", "Yb", "Yb", "Yb", "Yb", "Yb", "Yb", "Yb", "Yb", "Yb", "Yb", "Yb", "Yb", "Yb", "Yb"], "cartesian_positions_angstrom": [[-2.087, 3.471, -18.175], [-6.514, 3.655, -18.142], [-8.789, -0.103, -18.22], [-4.368, -0.216, -18.24], [-10.821, 3.547, -18.121], [-8.686, -2.631, -16.459], [-6.542, 1.095, -16.506], [-10.907, 1.037, -16.39], [-4.285, 4.8, -16.46], [-2.184, 1.031, -16.401], [-2.185, 6.047, -14.726], [-10.781, -1.471, -14.644], [-8.818, 2.385, -14.676], [-6.379, -1.378, -14.701], [-4.442, 2.293, -14.681], [-8.489, -0.126, -13.155], [-6.703, 3.643, -13.157], [-3.748, 0.026, -12.334], [-0.59, 0.023, -12.33], [-2.172, 2.463, -12.217], [-0.389, 4.72, -12.216], [-3.96, 4.719, -12.22], [-8.596, -2.43, -11.259], [-6.614, 1.334, -11.264], [-4.387, 0.067, -9.468], [-10.825, -3.699, -9.466], [-8.647, -0.021, -9.351], [-6.565, 3.742, -9.351], [-2.174, 3.792, -9.436], [-10.955, -1.222, -8.375], [-6.45, -1.242, -8.338], [-8.762, 2.522, -8.337], [-2.174, 6.281, -8.439], [-4.256, 2.541, -8.375], [-10.865, -1.255, -5.757], [-6.519, -1.255, -5.757], [-8.692, 2.509, -5.757], [-2.173, 6.273, -5.757], [-4.346, 2.509, -5.757], [-8.692, 0.0, -4.877], [-4.346, 0.0, -4.877], [-6.519, 3.764, -4.877], [0.0, 0.0, -4.877], [-2.173, 3.764, -4.877], [-8.692, 0.0, -2.212], [-4.346, 0.0, -2.212], [-6.519, 3.764, -2.212], [0.0, 0.0, -2.212], [-2.173, 3.764, -2.212], [-10.865, -1.255, -1.332], [-6.519, -1.255, -1.332], [-8.692, 2.509, -1.332], [-2.173, 6.273, -1.332], [-4.346, 2.509, -1.332], [-10.865, -1.255, 1.332], [-6.519, -1.255, 1.332], [-8.692, 2.509, 1.332], [-2.173, 6.273, 1.332], [-4.346, 2.509, 1.332], [-8.692, 0.0, 2.212], [-4.346, 0.0, 2.212], [-6.519, 3.764, 2.212], [0.0, 0.0, 2.212], [-2.173, 3.764, 2.212], [-8.692, 0.0, 4.877], [-4.346, 0.0, 4.877], [-6.519, 3.764, 4.877], [0.0, 0.0, 4.877], [-2.173, 3.764, 4.877], [-10.865, -1.255, 5.757], [-6.519, -1.255, 5.757], [-8.692, 2.509, 5.757], [-2.173, 6.273, 5.757], [-4.346, 2.509, 5.757], [-10.79, -1.199, 8.403], [-6.608, -1.2, 8.409], [-8.694, 2.644, 8.6], [-2.325, 6.151, 8.422], [-4.195, 2.384, 8.426], [-6.251, 3.821, 9.058], [-0.272, 0.06, 9.052], [-2.018, 3.681, 9.68], [-4.498, -0.092, 9.676], [-8.706, 0.035, 9.737], [-8.7, 2.97, 11.61], [-3.517, 1.883, 11.902], [-3.002, 5.646, 11.914], [-5.792, 3.853, 11.933], [-0.736, 0.097, 11.934], [-10.635, -0.773, 12.106], [-6.754, -0.788, 12.076], [-2.001, 3.65, 13.989], [-4.521, -0.141, 13.97], [-8.702, -2.151, 14.076], [-8.702, 1.365, 14.084], [-6.65, 3.431, 14.936], [-10.749, 3.375, 14.944], [-10.534, -0.403, 15.957], [-6.853, -0.29, 15.902], [-3.293, 5.466, 15.999], [-3.238, 1.702, 15.948], [-8.552, 5.526, 19.094], [-1.162, 0.375, 18.692], [-4.894, -0.542, 19.109], [-8.704, 1.723, 18.916], [-1.513, 4.192, 19.187], [-5.233, 3.241, 18.73], [-10.499, -0.613, 22.355], [-3.198, 1.749, 21.818], [-6.949, 3.783, 22.247], [-10.684, 3.099, 22.259], [-3.422, 5.477, 22.402], [-6.746, 0.057, 22.321]]}, "structure_relaxed_in_r2scan": {"lattice_angstrom": [[0.0, 7.528, 0.0], [-10.865, -3.764, 0.0], [0.494, 1.373, 42.922]], "species": ["Yb", "Yb", "Yb", "Yb", "Yb", "Se", "Se", "Se", "Se", "Se", "Yb", "Yb", "Yb", "Yb", "Yb", "Se", "Se", "Cd", "Cd", "Cd", "Cd", "Cd", "Yb", "Yb", "Se", "Se", "Se", "Se", "Se", "Cd", "Cd", "Cd", "Cd", "Cd", "Se", "Se", "Se", "Se", "Se", "Cd", "Cd", "Cd", "Cd", "Cd", "Se", "Se", "Se", "Se", "Se", "Cd", "Cd", "Cd", "Cd", "Cd", "Se", "Se", "Se", "Se", "Se", "Cd", "Cd", "Cd", "Cd", "Cd", "Se", "Se", "Se", "Se", "Se", "Cd", "Cd", "Cd", "Cd", "Cd", "Se", "Se", "Se", "Se", "Se", "Cd", "Cd", "Cd", "Cd", "Cd", "Yb", "Yb", "Yb", "Se", "Se", "Yb", "Yb", "Se", "Se", "Se", "Se", "Yb", "Yb", "Yb", "Yb", "Yb", "Yb", "Yb", "Yb", "Yb", "Yb", "Yb", "Yb", "Yb", "Yb", "Yb", "Yb", "Yb", "Yb"], "cartesian_positions_angstrom": [[-2.09, 3.438, -17.966], [-6.475, 3.67, -17.889], [-8.83, -0.102, -18.008], [-4.427, -0.242, -17.962], [-10.831, 3.61, -17.863], [-8.67, -2.655, -16.308], [-6.569, 1.08, -16.357], [-10.92, 1.069, -16.236], [-4.28, 4.797, -16.253], [-2.19, 1.09, -16.188], [-2.185, 6.133, -14.721], [-10.673, -1.424, -14.583], [-8.78, 2.312, -14.579], [-6.427, -1.443, -14.595], [-4.551, 2.31, -14.612], [-8.45, -0.164, -13.082], [-6.751, 3.606, -13.088], [-3.85, -0.047, -12.432], [-0.505, -0.038, -12.428], [-2.19, 2.24, -12.366], [-0.671, 4.677, -12.313], [-3.726, 4.664, -12.329], [-8.586, -2.432, -11.236], [-6.62, 1.338, -11.234], [-4.403, 0.086, -9.521], [-10.807, -3.675, -9.521], [-8.614, -0.038, -9.382], [-6.597, 3.726, -9.378], [-2.168, 3.849, -9.484], [-10.952, -1.2, -8.416], [-6.432, -1.244, -8.372], [-8.782, 2.517, -8.372], [-2.173, 6.33, -8.472], [-4.257, 2.563, -8.42], [-10.865, -1.255, -5.757], [-6.519, -1.255, -5.757], [-8.692, 2.509, -5.757], [-2.173, 6.273, -5.757], [-4.346, 2.509, -5.757], [-8.692, 0.0, -4.877], [-4.346, 0.0, -4.877], [-6.519, 3.764, -4.877], [0.0, 0.0, -4.877], [-2.173, 3.764, -4.877], [-8.692, 0.0, -2.212], [-4.346, 0.0, -2.212], [-6.519, 3.764, -2.212], [0.0, 0.0, -2.212], [-2.173, 3.764, -2.212], [-10.865, -1.255, -1.332], [-6.519, -1.255, -1.332], [-8.692, 2.509, -1.332], [-2.173, 6.273, -1.332], [-4.346, 2.509, -1.332], [-10.865, -1.255, 1.332], [-6.519, -1.255, 1.332], [-8.692, 2.509, 1.332], [-2.173, 6.273, 1.332], [-4.346, 2.509, 1.332], [-8.692, 0.0, 2.212], [-4.346, 0.0, 2.212], [-6.519, 3.764, 2.212], [0.0, 0.0, 2.212], [-2.173, 3.764, 2.212], [-8.692, 0.0, 4.877], [-4.346, 0.0, 4.877], [-6.519, 3.764, 4.877], [0.0, 0.0, 4.877], [-2.173, 3.764, 4.877], [-10.865, -1.255, 5.757], [-6.519, -1.255, 5.757], [-8.692, 2.509, 5.757], [-2.173, 6.273, 5.757], [-4.346, 2.509, 5.757], [-10.768, -1.206, 8.423], [-6.612, -1.206, 8.43], [-8.69, 2.607, 8.621], [-2.304, 6.153, 8.428], [-4.209, 2.393, 8.43], [-6.274, 3.813, 9.088], [-0.24, 0.05, 9.083], [-2.029, 3.674, 9.691], [-4.477, -0.087, 9.688], [-8.695, 0.04, 9.798], [-8.689, 2.857, 11.597], [-3.579, 1.948, 11.91], [-2.925, 5.712, 11.906], [-5.853, 3.809, 12.013], [-0.661, 0.057, 11.992], [-10.729, -0.89, 12.044], [-6.642, -0.911, 12.021], [-2.017, 3.66, 13.928], [-4.473, -0.118, 13.917], [-8.701, -1.995, 13.955], [-8.695, 1.534, 14.145], [-6.753, 3.611, 14.988], [-10.662, 3.525, 14.952], [-10.535, -0.3, 15.82], [-6.829, -0.115, 15.748], [-3.267, 5.494, 15.895], [-3.224, 1.737, 15.902], [-8.509, 5.446, 18.708], [-1.178, 0.375, 18.548], [-4.892, -0.484, 18.817], [-8.689, 1.63, 18.792], [-1.54, 4.184, 18.943], [-5.193, 3.289, 18.574], [-10.426, -0.738, 21.812], [-3.171, 1.765, 21.464], [-7.035, 3.724, 21.808], [-10.732, 2.938, 21.855], [-3.515, 5.493, 21.857], [-6.7, -0.001, 21.862]]}}], "run_times": ["structure search with the learned potential PET-MAD, 2 runs (67 to 113 atoms): 444 to 767 s each on 16 vCPUs (AMD EPYC).", "r²SCAN relaxation (113 atoms): 4,218 s on 16 vCPUs (AMD EPYC).", "r²SCAN single point (113 atoms): 967 s on 60 vCPUs (AMD EPYC)."]}